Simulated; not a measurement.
{"fragment": "AlH2(iPr-amd)", "formula": "AlC8H19N2", "abbreviations": {"iPr-amd": "N,N'-diisopropylacetamidinate, C8H17N2"}, "face": "θ-CuAl₂(101)", "about": "Part of a network of reactions for the thermal atomic layer deposition of CuAl2 on itself. The slab was cut from the crystal at rev-vdW-DF2's lattice (a = 6.044, c = 4.870 Å), and is 6.3 Å thick, with its lowest 42% of atoms held and Al and Cu outermost. In rev-vdW-DF2 its surface energy is 20% above that of the lowest face that was tried, (001), at chemical potentials midway between those of the film's equilibria with its two neighbouring solids. In rev-vdW-DF2's tests of this slab with Cl, CO and an adatom, a finer k-mesh than the energies' moved an energy of adsorption by up to 0.03 eV (2.5%), a wider cell (where the site was the same) by 0.01 eV (1.1%), and more held layers by 0.11 eV (10.4%), where the percentages are of those energies' mean size. By rev-vdW-DF2's static energies this ending would take up more Al even at the film's Al-poor limit, so a lone fragment here binds to a face that would probably be partly covered. The film is taken to be this form of the crystal, though it may grow in another, or be amorphous.", "method": "Plane-wave PAW DFT. rev-vdW-DF2 made the structures and vibrations, from starts that learned potentials proposed, and r²SCAN+rVV10, optB88-vdW and RPBE are single points on those structures. optB88-vdW is close kin to rev-vdW-DF2, so their agreement shows little, and RPBE has no dispersion, so it binds large fragments too weakly. A star marks what is adsorbed. Each fragment is alone in its cell on a clean face, where a film that grows is crowded and rough. Energies are electronic, with no zero-point energy unless they say so. The slab is Al64Cu32, with its lowest 40 atoms held, in a cell of 1.88 nm² by 25 Å, with a dipole correction. Its k-mesh is 2×2 shifted for structures and 2×2 shifted for energies, which are extrapolated from a Gaussian smearing of 0.2 eV. Each energy had a search for lower electronic states. rev-vdW-DF2's also tested for a magnet, and the other methods have spin only where it found one. Free molecules and solids were relaxed in rev-vdW-DF2 too, in cells and meshes of their own, and each method has one cutoff for them and the slab. Atoms count as bonded within 1.22 times the sum of their covalent radii plus 0.1 Å, and hollows of different stacking aren't told apart. Wavenumbers are with the slab held still, so by the reduced mass the stretch of a bond to one of its atoms is too low, by up to about half where that atom is much the lighter.", "search": "The learned potential PET-MAD relaxed 112 starts, which were made by docking it at random sites. It then tried 96 changes to the lowest. Another learned potential relaxed 144 more starts. DFT relaxed 4 of the proposed structures.", "known_errors": ["Against 9 binding energies of H, O and small molecules on Ru, Rh and Ir, derived from measurements, the mean absolute error was 0.33 eV (29% of the mean size) in rev-vdW-DF2, 0.49 (43%) in r²SCAN+rVV10, 0.33 (29%) in optB88-vdW and 0.29 (25%) in RPBE. In rev-vdW-DF2, all of them were too strong. RPBE's error is mostly that of NH₃ and two alkanes, which it binds too weakly or not at all. In rev-vdW-DF2, 7 differences between them of over 0.2 eV (0.61 on average) were 25% off, and 100% had the right sign. So rev-vdW-DF2 missed our pass mark (0.2 eV and 25%, with differences under 50% off and 85% right in sign). Trends between faces are barely tested. No measured case had a halogen, a precursor or a large ligand, or was on Mo or a compound.", "In all 26 whole reactions that were checked against tabulated enthalpies (of metal halides, carbonyls and RuO₄), all four methods put the way from the gaseous precursor to the film too far uphill, by a mean 1.6 to 1.9 eV a molecule (47% to 57% of the mean size). Their spread doesn't show this error, and how it's shared among the steps is unknown.", "A random 75 early fragments were searched again, about three times as hard and from another seed. In rev-vdW-DF2 that found a state over 0.1 eV lower (3% of a mean formation energy) in 6 of them, by at most 0.8 eV. The larger ones among them had had about 50 to 65 starts on PET-MAD, where later ones have 112."], "first_starts_that_became_something_else_on_PET-MAD": {"AlH(iPr-amd)* + H*": 34}, "adsorption_energy_eV": {"reaction": "AlH2(iPr-amd)(g) → AlH2(iPr-amd)*", "rev-vdW-DF2": -1.36, "r²SCAN+rVV10": -1.8, "optB88-vdW": -1.39, "RPBE": 0.25, "range": "2.05 eV, 171% of their mean size (0.44 eV without RPBE)", "signs": "differ, but only by RPBE's"}, "formation_energy_eV": {"reaction": "Al(solid) + 8 CH4(g) + 2 NH3(g) → AlH2(iPr-amd)* + 9.5 H2(g)", "rev-vdW-DF2": 4.86, "r²SCAN+rVV10": 5.37, "optB88-vdW": 4.55, "RPBE": 8.19, "range": "3.64 eV, 63% of their mean size (0.82 eV without RPBE)", "signs": "agree"}, "desorption": {"about": "Whole, by detailed balance with an ideal gas, assuming that every collision sticks with no barrier, on 15 sites a nm². It may react sooner. The adsorbate's atoms vibrate harmonically on a rigid slab, with imaginary modes and those under 50 cm⁻¹ raised to that, which understates the entropy of what is loosely bound.", "°C": [200, 300, 400], "rev-vdW-DF2_zero_point_change_on_adsorbing_eV": -0.01, "free_energy_of_adsorption_at_10_Pa_eV": {"rev-vdW-DF2": [0.11, 0.42, 0.72], "r²SCAN+rVV10": [-0.32, -0.02, 0.29], "optB88-vdW": [0.09, 0.4, 0.7]}, "log10_rate_constant_per_s": {"rev-vdW-DF2": [5.0, 7.4, 9.1], "r²SCAN+rVV10": [0.3, 3.6, 5.9], "optB88-vdW": [4.8, 7.2, 9.0], "range": [4.7, 3.8, 3.2]}, "unbound_at_this_structure_or_too_weakly_bound_for_a_rate_in": ["RPBE"]}, "in_rev-vdW-DF2": {"bonded": "Al to 1 Al and 1 Cu; N to 1 Al; H to 1 Al and 1 Cu", "bonds_to_the_slab_Å": {"Al1–Cu(s)": [2.42], "Al1–Al(s)": [2.87], "N7–Al(s)": [2.13], "H30–Cu(s)": [1.7], "H30–Al(s)": [1.88]}, "own_bonds_Å": {"Al1–C6": 2.42, "C2–C6": 1.49, "Al1–N7": 2.03, "C6–N7": 1.41, "N7–C8": 1.5, "C8–C10": 1.52, "C8–C14": 1.53, "Al1–N18": 1.96, "C6–N18": 1.31, "N18–C19": 1.47, "C19–C21": 1.53, "C19–C25": 1.52, "Al1–H29": 1.59, "Al1–H30": 1.98}, "bader_charge_e": -0.18, "bader_charges_e": {"Al1": 2.19, "C2": -0.01, "C6": 0.93, "N7": -1.46, "C8": 0.31, "C10": 0.0, "C14": 0.02, "N18": -1.35, "C19": 0.35, "C21": 0.03, "C25": 0.02}, "work_function_eV": {"clean": 4.58, "with_it": 3.65}, "d_band_centre_of_the_bonded_atoms_when_clean_eV": -3.3, "largest_move_of_a_slab_atom_Å": 0.17, "wavenumbers_cm-1": "38 46 56 69 82 94 105 119 130 142 176 190 223 228 233 262 269 273 279 310 371 385 399 444 454 471 486 512 552 569 607 635 796 819 834 866 899 905 911 932 933 980 997 1043 1102 1109 1118 1133 1146 1152 1162 1255 1293 1306 1315 1328 1338 1346 1349 1368 1370 1395 1417 1420 1426 1427 1428 1444 1447 1450 1453 1536 1877 2805 2886 2910 2923 2925 2944 2946 2986 2991 3005 3008 3014 3014 3017 3020 3026 3059", "poses_and_their_eV_above_it_on_the_structures_mesh": [["Al to 1 Al and 1 Cu; N to 1 Al; H to 1 Al and 1 Cu", 0.0], ["Al to 1 Al and 1 Cu; N to 1 Al; H to 1 Al and 1 Cu", 0.02], ["Al to 2 Al and 1 Cu; H to 1 Al (×2)", 0.07], ["Al to 2 Al and 1 Cu; N to 1 Al; H to 1 Al", 0.11]], "structure_Å": "Al1 0.00 0.00 2.07; C2 3.19 -2.10 2.87; H3 3.76 -1.79 3.76; H4 3.85 -1.94 1.99; H5 2.98 -3.18 2.93; C6 1.95 -1.32 2.67; N7 0.77 -1.87 2.14; C8 0.25 -3.09 2.85; H9 0.83 -3.97 2.51; C10 -1.21 -3.30 2.46; H11 -1.84 -2.47 2.82; H12 -1.34 -3.39 1.37; H13 -1.59 -4.23 2.91; C14 0.36 -2.94 4.36; H15 -0.20 -2.05 4.71; H16 1.40 -2.85 4.71; H17 -0.08 -3.82 4.85; N18 1.81 -0.02 2.81; C19 2.87 0.88 3.30; H20 3.83 0.55 2.88; C21 2.91 0.81 4.83; H22 1.96 1.16 5.25; H23 3.71 1.47 5.21; H24 3.10 -0.20 5.20; C25 2.59 2.30 2.83; H26 2.61 2.38 1.73; H27 3.36 2.99 3.22; H28 1.60 2.65 3.20; H29 -1.20 0.29 3.07; H30 0.09 1.67 1.01; Cu(s) 0.24 0.56 -0.27; Al(s) 0.70 -1.87 0.01; Al(s) 0.22 3.15 -0.14"}, "run_times": ["a search for a fragment's poses with the learned potential PET-MAD (126 atoms): 1,027 s on 16 vCPUs (Intel Xeon).", "relaxations with a learned potential, and not DFT (126 atoms): 42 s on one shared H100.", "rev-vdW-DF2 relaxation of a slab, 5 runs (96 to 126 atoms): 142 to 865 s each on 16 vCPUs (AMD EPYC, Intel Xeon).", "rev-vdW-DF2 single point on a slab, with a search for lower electronic states, 4 runs (96 to 126 atoms): 40 to 340 s each on 16 vCPUs (AMD EPYC, Intel Xeon).", "r²SCAN+rVV10 single point on a slab, with a search for lower electronic states, 2 runs (96 to 126 atoms): 136 to 263 s each on 16 vCPUs (Intel Xeon).", "optB88-vdW single point on a slab, with a search for lower electronic states, 2 runs (96 to 126 atoms): 31 to 72 s each on 16 vCPUs (AMD EPYC, Intel Xeon).", "RPBE single point on a slab, with a search for lower electronic states, 2 runs (96 to 126 atoms): 27 to 48 s each on 16 vCPUs (AMD EPYC).", "rev-vdW-DF2 force constants of an adsorbate by finite differences in the DFT code, 5 runs (126 atoms): 778 to 2,822 s each on 16 vCPUs (AMD EPYC, Intel Xeon)."]}